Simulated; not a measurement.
{"formula": "Tb5Tl3", "space_group": "I4/mcm", "property": "surface energy and work function", "of": {"face": "(1 0 0)", "termination": "Tb, with Tl at 0.69 Å beneath it as cut"}, "method": {"name": "r²SCAN on a slab", "program": "our DFT code", "known_error": "In our r²SCAN tests on four faces of Fe and Ni, work functions were 0.25 to 1.0 eV too low, and Fe's mean surface energy matched measurement; other magnets' are untested."}, "notes": ["The slab was started in the crystal's magnetic order, and no other was tried at the face.", "The surface stress is rough: in our test on one face of a metal, it went from 0.8 to 1.9 N/m with the mesh and the thickness.", "The cut breaks 21.2 Tb–Tl (3.18 to 3.58 Å) and 15.9 Tb–Tb (3.42 to 3.90 Å) bonds per nm², for the two new faces together.", "The slab is bare and stoichiometric. A learned potential (PET-OMat) chose its cut and starting positions, from which r²SCAN relaxed it, with its middle held. A reconstruction may have been missed, and no other thickness was tried.", "The values leave out spin–orbit coupling.", "The remaining notes are on the crystal's structure and ground state.", "Tb is calculated as trivalent, with its 4f electrons held in the core, so their moment and levels are left out. Its PAW file is pslibrary's, regenerated with an added f projector that was set by agreement with VASP.", "The ground state's values with spin–orbit coupling are our DFT code's without it, plus the changes that VASP finds in r²SCAN, since our DFT code can't add it with our PAW files that hold 4f electrons in the core."], "caution": "The crystal's structure or ground state is in some doubt; see the notes after the results.", "structure": {"cell": {"a": 12.106, "c": 6.231}, "sites": [["Tb", "4b", 0, 0.5, 0.25], ["Tb", "16k", 0.0836, 0.2167, 0], ["Tl", "4a", 0, 0, 0.25], ["Tl", "8h", 0.1597, 0.6597, 0]], "relaxed_in": "r²SCAN", "starting_structure": "a calculated one from the Materials Project", "slab": {"atoms": 32, "thickness_A": 12.1, "surface_cell": {"a": 6.23, "b": 12.11, "gamma": 90.0}}}, "values": {"surface_energy_J_per_m2": 1.22, "work_function_eV": 3.49, "tensile_surface_stress_averaged_over_directions_N_per_m": 0.0, "outer_atoms_move_out_from_slab_middle_A": {"Tb": -0.16}}, "ground_state": {"method": "r²SCAN", "program": "our DFT code", "energy_above_hull_meV_per_atom": 5, "magnetic_order_without_4f_moments": "ferromagnetic"}, "notes_on_the_results": {"notes": ["The remaining notes are on the crystal's structure and ground state.", "DFT often gives a metal weak moments, outside its 4f shells, that the real one lacks, so this one's may not be real. In the real crystal, ordered 4f spins can induce such weak moments, and set their order.", "Its lanthanide's own metal may have a lower magnetic order or stacking than we have counted, which could raise the energy above the hull slightly."]}, "run_times": {"this_property": ["The learned potential PET-OMat, first guess at the structure, which DFT may not use (16 atoms): 13 s on 4 vCPUs (AMD EPYC).", "The learned potential PET-OMat, screening and relaxations of candidate slabs, 3 runs (at most 96 atoms): from 82 s (1 face) to 4.6 min (12 faces) on 16 vCPUs, summing to 7.4 min.", "Our DFT code, r²SCAN relaxation in a fixed cell, 4 runs (spin-polarised, cell with vacuum): from 2.1 min (32 atoms, 18 k-points, 4 steps) to 9.3 min (64 atoms, 18 k-points, 5 steps) on 16 vCPUs (AMD EPYC), summing to 21 min.", "Our DFT code, r²SCAN single point, 7 runs (spin-polarised): from 2.5 min (32 atoms, 45 k-points, cell with vacuum) to 17 min (64 atoms, 36 k-points, cell with vacuum) on 16 vCPUs, summing to 55 min.", "Our DFT code, r²SCAN single point (16 atoms, 432 k-points, spin-polarised): 6.7 min on 4 vCPUs (Intel Xeon 6975P-C).", "Together these used 23 vCPU-hours.", "These runs were for 4 cuts of its faces together."]}}